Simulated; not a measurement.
{"formula": "MgZn7Se8", "space_group": "F-43m", "property": "core-level binding energy in X-ray photoemission", "of": {"line": "Mg 2p3/2"}, "method": {"name": "HSE06 without the valence electrons' spin–orbit coupling, with a core electron taken out of one atom in a supercell of 64 atoms, and the valence electrons relaxed (ΔSCF)", "program": "dft", "known_error": "In our tests without moments, this calculation in HSE06 missed 25 measured lines of B to Ti by 0.45 eV on average, mostly on the low side."}, "notes": ["The hole leaves the supercell charged. The DFT code adds 0.29 eV for its periodic images, with the electrons' permittivity of 6.1 that it gives in r²SCAN.", "Counted from the valence band's top, an energy tells as much of that top as of the atom's charge, and a spectrum that is counted from the Fermi level would lie higher.", "The energies are the calculation's own, with no measured line to set their scale. In the supercell, the DFT code's search for a lower state of the electrons was off. Satellites, vibrations and surfaces are left out.", "The remaining notes are on the crystal's structure and ground state.", "The gap in r²SCAN is typically 20 to 30% too narrow, by our tests."], "structure": {"cell": {"a": 11.402}, "sites": [["Mg", "4a", 0, 0, 0], ["Zn", "4b", 0.5, 0.5, 0.5], ["Zn", "24g", 0, 0.25, 0.25], ["Se", "16e", 0.128, 0.128, 0.128], ["Se", "16e", 0.6251, 0.6251, 0.6251]], "relaxed_in": "r²SCAN", "starting_structure": "an ordered model of a disordered alloy, made by putting other elements into a structure from the Materials Project or the Crystallography Open Database and relaxing it with the learned potential PET-OMat"}, "values": {"binding_energy_from_the_valence_band_top_eV": 48.97, "counted_from": "the valence band's top"}, "ground_state": {"method": "r²SCAN", "program": "dft", "energy_above_hull_meV_per_atom": 9, "magnetic_order": "none"}, "notes_on_the_results": {"notes": ["The same calculation in plain r²SCAN gives 50.70 eV. Part of that difference is the core's own, and alike in all of the element's crystals."]}, "run_times": {"this_property": ["HSE06 single point (16 atoms, 32 k-points): 39 s on 16 vCPUs (AMD EPYC).", "r²SCAN DFPT permittivity and Born charges with their ground state (16 atoms, 4×4×4 k-mesh, further k-points of its own for the field's response): 38 s on 16 vCPUs (AMD EPYC).", "pydefect, image-charge correction: 2 s on 4 vCPUs (AMD EPYC).", "HSE06 ΔSCF core-level binding energy from a ground state and a spin-polarised core-hole run (64 atoms, 2×2×2 k-mesh): 21 min on 32 vCPUs (AMD EPYC).", "r²SCAN single point (16 atoms, 32 k-points): 13 s on 4 vCPUs (AMD EPYC).", "r²SCAN ΔSCF core-level binding energy from a ground state and a spin-polarised core-hole run (64 atoms, 2×2×2 k-mesh): 2.1 min on 16 vCPUs (AMD EPYC).", "Together these used 12 vCPU-hours."]}}